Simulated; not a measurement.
{"formula": "YTiO3", "space_group": "Pnma", "property": "lattice thermal conductivity", "of": {"temperature_K": 600}, "method": {"name": "the phonons' Boltzmann equation with three-phonon, four-phonon and isotope scattering but none by spins, and wave-like tunnelling between branches, on forces from r²SCAN+U", "program": "The DFT code, phono3py 4.13 and FourPhonon 1.3, with our own scripts for the force constants"}, "notes": ["The conductivity is a mean over directions, for the perfect lattice as it is at 0 K, whether or not that survives to this temperature.", "The force constants were fitted to the forces in 70 randomly displaced supercells, with Born charges found by perturbation theory with PBEsol+U, on the crystal as relaxed in that.", "The strongest bonds set the cubic forces' share, which says little of a loosely held atom.", "The carriers' medians are weighted by the heat that each mode carries, and that of the free path needn't be the product of the other two. These medians follow whichever modes still carry the heat, so more scattering can raise them.", "Branches are counted from the lowest at each wavevector.", "The phonons' mesh has 315 wavevectors, and a listed mode's share of the heat is that of all its equivalent wavevectors together. The modes nearest Γ also stand for the longer waves that the mesh misses, so their shares, and those of the lowest frequencies, depend on the mesh.", "Tunnelling between branches is in the conductivity, and is left out of the shares of the heat and of the medians. Tunnelling isn't calculated again for any figure in grains, with one isotope or without four-phonon scattering.", "The grains' walls are taken to scatter every phonon.", "The heat capacity and the diffusivity too are the vibrations' alone.", "Wavevectors q are in the reciprocal axes of the conventional cell.", "The remaining notes are on the crystal's structure and ground state.", "r²SCAN+U can choose the wrong magnetic order, or give one to a crystal that really has none.", "A U can give moments to a compound with one d electron that really has none, as it does the metal SrVO₃, and VO₂, whose ions really pair."], "caution": "Some of these results are doubtful; see the notes after them.", "structure": {"cell": {"a": 5.725, "b": 7.613, "c": 5.332}, "sites": [["Y", "4c", 0.0749, 0.25, 0.4768], ["Ti", "4a", 0, 0, 0], ["O", "4c", 0.4553, 0.25, 0.625], ["O", "8d", 0.1894, 0.5585, 0.6903]], "relaxed_in": "r²SCAN+U (U = 1.4 eV on Ti)", "starting_structure": "a measured one from the Crystallography Open Database"}, "values": {"conductivity_W_per_m_K": 3.2, "conductivity_by_axis_W_per_m_K": {"a": 3.3, "b": 3.2, "c": 3.1}, "isotopically_pure_conductivity_W_per_m_K": 3.2, "conductivity_in_100_nm_grains_W_per_m_K": 2.7, "lattice_thermal_diffusivity_mm2_per_s": 0.97, "isochoric_heat_capacity_MJ_per_m3_K": 3.34, "heat_carriers": {"median_free_path_nm": 12, "median_speed_km_per_s": 3.4, "median_lifetime_ps": 3.4, "percent_of_heat_capacity_that_carries_half_the_heat": 0.63}, "frequency_below_which_heat_is_carried_cm-1": {"50%": 77, "90%": 330}, "percent_of_heat_by_frequency_cm-1": {"0 to 50": 21, "50 to 100": 44, "100 to 150": 10, "150 to 200": 5, "200 to 250": 4, "250 to 300": 4, "300 to 350": 3, "350 to 400": 4, "400 to 450": 2, "over 450": 3}, "percent_of_heat_by_branch": {"1": 23, "2": 21, "3": 25, "4": 2, "5": 1, "6": 1, "7 to 60": 27}, "modes_that_carry_the_most_heat": [{"branch": 3, "at": "q = (0, 0, 1/9)", "equivalent_wavevectors": 2, "frequency_cm-1": 52, "speed_km_per_s": 7.2, "lifetime_ps": 15, "percent_of_heat": 5.4}, {"branch": 3, "at": "q = (1/7, 0, 0)", "equivalent_wavevectors": 2, "frequency_cm-1": 64, "speed_km_per_s": 7.4, "lifetime_ps": 11, "percent_of_heat": 5.3}, {"branch": 1, "at": "q = (1/7, 0, 1/9)", "equivalent_wavevectors": 4, "frequency_cm-1": 40, "speed_km_per_s": 3.6, "lifetime_ps": 18, "percent_of_heat": 3.3}, {"branch": 2, "at": "q = (1/7, 0, 0)", "equivalent_wavevectors": 2, "frequency_cm-1": 35, "speed_km_per_s": 4.2, "lifetime_ps": 17, "percent_of_heat": 2.6}, {"branch": 3, "at": "q = (1/7, 0, 1/9)", "equivalent_wavevectors": 4, "frequency_cm-1": 81, "speed_km_per_s": 6.9, "lifetime_ps": 3.7, "percent_of_heat": 2.5}, {"branch": 3, "at": "q = (1/7, 1/5, 0)", "equivalent_wavevectors": 4, "frequency_cm-1": 91, "speed_km_per_s": 6.9, "lifetime_ps": 3.4, "percent_of_heat": 2.4}, {"branch": 3, "at": "q = (0, 1/5, 0)", "equivalent_wavevectors": 2, "frequency_cm-1": 60, "speed_km_per_s": 6.4, "lifetime_ps": 6.2, "percent_of_heat": 2.4}, {"branch": 3, "at": "q = (0, 1/5, 1/9)", "equivalent_wavevectors": 4, "frequency_cm-1": 77, "speed_km_per_s": 6.4, "lifetime_ps": 3.8, "percent_of_heat": 2.3}], "heat_capacity_weighted_anharmonic_linewidth_percent_of_frequency": 4.3, "cubic_forces_at_classical_thermal_displacements_percent_of_harmonic": 20, "four_phonon_percent_of_heat_carrying_phonons_scattering": 11, "tunnelling_percent_of_conductivity": 23}, "ground_state": {"method": "r²SCAN+U", "program": "dft", "energy_above_hull_meV_per_atom": 0, "magnetic_order": "ferromagnetic"}, "notes_on_the_results": {"notes": ["The forces are those of its ferromagnetic order at 0 K. Heat that the spins carry is left out, and so is their scattering of phonons. In our test at 300 K, MnF₂, MnO and MnTe, and NiO and Fe₂O₃ with a U, came out at 0.7 to 1.4 times their measured conductivities, but Cr₂O₃ at 3.4 times.", "The conductivity would be 10% higher without four-phonon scattering, and unchanged in the relaxation-time approximation.", "Our own correction for the longest sound waves, which phono3py's mesh samples poorly, gives 13% of the conductivity.", "At 600 K its phonons are strongly damped. Heat then also shifts their frequencies, which is left out, and can change the value by a third or more.", "A separate calculation of its harmonic spectrum, by frozen waves, found no imaginary mode at its own wavevectors.", "The remaining notes are on the crystal's structure and ground state.", "Learned potentials relaxed some other structures of this formula and put them higher, and DFT didn't calculate them, so one may still be lower."], "on_the_method": {"known_error": "In our test of r²SCAN near 300 K on 7 crystals with such strongly damped phonons, it was typically a factor of 1.4 from the measured value, and mostly too low. None of those was a metal or a magnet, or held hydrogen."}}, "run_times": {"this_property": ["Drawing of randomly displaced supercells: 3 s on 4 vCPUs (AMD EPYC).", "r²SCAN+U single point, 74 runs (spin-polarised): from 68 s (60 atoms, 12 k-points) to 12 min (100 atoms, 18 k-points) on 16 vCPUs, summing to 5.6 h.", "PBEsol+U single point, 5 runs (20 atoms, spin-polarised): from 4 s (24 k-points, light settings) to 27 s (180 k-points) on 4 vCPUs (AMD EPYC), summing to 64 s.", "PBEsol+U search for the lowest filling of the orbitals, 2 runs (20 atoms, 18 k-points, spin-polarised, light settings): 5 to 60 s each on 4 vCPUs (AMD EPYC).", "PBEsol+U relaxation (20 atoms, 36 k-points, spin-polarised, 9 steps): 89 s on 4 vCPUs (AMD EPYC).", "PBEsol+U single point with band energies, 2 runs (20 atoms, 180 k-points, spin-polarised): 10 s (bands at 32 k-points) and 20 s (bands at 73 k-points) on 16 vCPUs (AMD EPYC).", "PBEsol+U DFPT permittivity and Born charges with their ground state (20 atoms, 72 k-points, 288-point k-mesh for the field's response in a reduced basis, spin-polarised): 3.3 min on 16 vCPUs (Intel Xeon).", "phono3py and FourPhonon, phonon Boltzmann transport with three-phonon scattering and randomly sampled four-phonon processes, after a fit of force constants to given forces (20 atoms, 315 three-phonon q-points): 5.9 min on 16 vCPUs (Intel Xeon).", "Together these used 93 vCPU-hours."]}}